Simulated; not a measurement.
{"formula": "NaTa3O8", "space_group": "Ibam", "property": "large polarons", "method": {"name": "r²SCAN, by Fröhlich's model and Feynman's solution of it, from the band masses, the Born charges and the vibrations at Γ", "program": "dft", "known_error": "In our tests on six simple semiconductors and halides, the electrons' coupling lay within 20% of the value that follows from measurements in five (listed by Devreese, arXiv:cond-mat/0004497) and was half of it in CuCl (whose measured phonon we took from memory), and holes, edges of d or f bands and compounds of Pb, Bi or Po weren't tested."}, "notes": ["Spin–orbit coupling is left out. Where an edge is made of the levels of Ta, other than s levels, it can change that carrier's mass severalfold, and the other values change with the mass.", "Masses are in electron masses, at the polar phonons' energy from each band edge, and α is the Fröhlich coupling. The model leaves out short-range forces, which can trap a carrier whatever its α.", "Here k is in the reciprocal vectors of the cell that is given.", "The remaining notes are on the crystal's structure and ground state.", "A real form can lie above another if it is made at high pressure or temperature. DFT can also misrank two forms, as r²SCAN puts rutile above anatase, and hcp Co above bcc.", "In a wide-gap oxide of Ti, V, Nb, Ta, Mo or W, the gap in r²SCAN is typically 0 to 15% below the measured edge of absorption, by our tests."], "caution": "The crystal's structure or ground state is in some doubt; see the notes after the results.", "structure": {"cell": {"a": 7.244, "b": 10.411, "c": 7.024}, "sites": [["Na", "4a", 0, 0, 0.25], ["Ta", "4b", 0.5, 0, 0.25], ["Ta", "8j", 0.2395, 0.2628, 0], ["O", "8j", 0.0112, 0.8272, 0], ["O", "8j", 0.115, 0.4298, 0], ["O", "16k", 0.1947, 0.358, 0.2968]], "relaxed_in": "r²SCAN", "starting_structure": "a measured one from the Crystallography Open Database"}, "values": {"electron_frohlich_coupling": 2.69, "electron_polaron_binding_meV": 200, "electron_polaron_mass_m_e": 2.2, "hole_frohlich_coupling": 3.26, "hole_polaron_binding_meV": 249, "hole_polaron_mass_m_e": null, "mean_longitudinal_polar_phonon_meV": 72}, "ground_state": {"method": "r²SCAN", "program": "dft", "energy_above_hull_meV_per_atom": 8, "magnetic_order": "none"}, "notes_on_the_results": {"notes": ["ε∞ is 5.18 and ε₀ is 42.4, and 1/ε∞ − 1/ε₀, as a mean over directions, is 0.167. The longitudinal polar modes that screen most lie between 38 and 102 meV.", "Electrons, at the zone-boundary point k = (0, 1, 0): the conductivity mass is 1.2, and α uses ⟨√m⟩² = 1.3. Summed over the polar modes, α is 2.69, and with a mean phonon of 72 meV the length √(ħ/2mω) is 6.4 Å. The polaron is bound by 200 meV, and its mass is 2.2. With the band's anisotropy, the coupling adds to the polaron's mass, to first order, as α = 3.18 would in a round band. By direction and band, the masses run from about 0.57 to 3.0 or more, so one mass stands for them only roughly.", "Holes, at Γ: the conductivity mass is 1.4, and α uses ⟨√m⟩² = 1.9. Summed over the polar modes, α is 3.26, and with a mean phonon of 73 meV the length √(ħ/2mω) is 5.2 Å. The polaron is bound by 249 meV, and its mass is 4.2. With the band's anisotropy, the coupling adds to the polaron's mass, to first order, as α = 5.06 would in a round band. By direction and band, the masses run from about 0.43 to 7.6 or more, so one mass stands for them only roughly. So heavy a carrier, with so short a length, may really be a small polaron, which this model doesn't describe. The band is no ellipsoid, and by a rough estimate its warping could change the polaron's mass by over a fifth. So the polaron's mass counts as no value.", "Each band within 0.12 eV of an edge is calculated out to 0.4 Å⁻¹ from it, and interpolated smoothly between the calculated directions. The conductivity mass is from the carriers' mean squared speed in those bands, by Boltzmann's weights. Their kT is set to two fifths of the phonons' energy, so that a parabolic band's current would be carried at that energy.", "For the coupling and the range of masses, a band is taken as a parabola in each direction, which understates α and the polaron's mass where it flattens further out. Where it doesn't reach the phonons' energy, the parabola is fitted where it comes nearest to that, and is rough. In the coupling, a split-off band counts by its Boltzmann factor at 300 K, or is left out if it's over 0.04 eV away and flat in some direction. A polaron's mass is the conductivity mass times the factor that Feynman's whole solution gives for the ellipsoid that best fits its band.", "The remaining notes are on the crystal's structure and ground state.", "The crystal lies 8 meV per atom above another structure of this formula, one built by analogy with a form of LiTa₃O₈, in space group C2/c."]}, "run_times": {"this_property": ["r²SCAN DFPT Γ-point phonons, permittivity and Born charges with their ground state (24 atoms, 48 k-points, further k-points of its own for the field's response): 2.7 min on 4 vCPUs (Intel Xeon 6975P-C).", "r²SCAN single point with band energies, 2 runs (24 atoms, 48 k-points, bands at 56 k-points): 9 s each on 16 vCPUs (AMD EPYC).", "r²SCAN single point with band energies, 3 runs (24 atoms, 48 k-points): from 8 s to 10 s (both of those: bands at 6 k-points) on 4 vCPUs (AMD EPYC), summing to 27 s.", "r²SCAN single point with band energies (24 atoms, 48 k-points, bands at 169 k-points): 49 s on 4 vCPUs (Intel Xeon).", "Together these used 21 vCPU-minutes."]}}